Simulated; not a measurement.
{"formula": "Sc3MgS", "space_group": "Pm-3m", "property": "Bader charges", "method": {"name": "r²SCAN, with Bader's analysis of the density", "program": "our DFT code", "known_error": "In our tests on over 100 crystals, our DFT code's and VASP's mean charges of an element differed by 0.01 e in the median, and by about 0.3 e at most, in perchlorates, where our DFT code's match a calculation with all the electrons."}, "notes": ["A Bader charge is not an oxidation state: in a salt it's usually smaller, and in an alloy it also counts how the atoms share the space.", "Our own script averages the atoms' charges, and gives any maximum of the density on a bond between two like atoms of a non-metal or metalloid to those atoms.", "Electrons between the atoms, as in an electride, count as an atom's unless the density has a maximum there."], "values": {"mean_charges_e": {"Sc": 1.13, "Mg": -0.88, "S": -2.52}, "mean_basin_volumes_Å3": {"Sc": 17.1, "Mg": 34.2, "S": 30.0}}, "structure": {"cell": {"a": 4.871}, "sites": [["Sc", "3c", 0, 0.5, 0.5], ["Mg", "1a", 0, 0, 0], ["S", "1b", 0.5, 0.5, 0.5]], "relaxed_in": "r²SCAN", "starting_structure": "a calculated one from the Alexandria database"}, "ground_state": {"method": "r²SCAN", "program": "our DFT code", "energy_above_hull_meV_per_atom": 74, "magnetic_order": "none"}, "run_times": {"this_property": ["Our DFT code, r²SCAN single point with Bader charges (5 atoms, 686 k-points): 7 s on 4 vCPUs (AMD EPYC)."]}}